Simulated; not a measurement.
{"material": "LaCu₂ on 4H-SiC(000-1)", "family": "contacts to silicon carbide", "design": {"semiconductor": "4H-SiC", "face": "(000-1)", "contact": "LaCu2"}, "name": "LaCu₂ on 4H-SiC(000-1)", "semiconductor": "4H-SiC", "semiconductor_face": "(000-1)", "contact": "LaCu2", "contact_structure": "relaxed from COD 1524225", "contact_space_group": "P6/mmm", "spin": "none, so any magnetic order is left out", "terminating_element": null, "segregated_element": null, "method": "Periodic cells of alternating semiconductor and contact, each with two interfaces and its own orientation of the contact, which takes the strain. The learned potential PET-MAD chose each cell's endings and arrangement. Our DFT code then relaxed all but the semiconductor's middle in r²SCAN (PAW, 480 eV). A barrier joins r²SCAN's Fermi level to the bulk's HSE06 band edges through the electrostatic potential in that middle, with spin–orbit coupling in the valence edge. It is the named face's, and the interface energy is the mean of that face's and the opposite one's. The interface energy is against the bulk semiconductor and the strained contact, whose strain energy is the learned potential's, at the chemical potentials given, which are in the middle of any range that is left free, and against the pure element for any added atoms. That with no reservoir has each cell at the potentials that favour it least, of those that the two crystals allow. A relaxation has settled once its forces are under 0.12 eV/Å and the next step promises under 0.03 eV, or once they are under 0.35 eV/Å and two steps have gained under 0.03 eV.", "check_against_measurements": {"summary": "This method failed its comparison with measurements on such contacts. Against 8 published barriers of cleanly laid or reacted contacts on bare 6H-SiC, it was 0.39 eV off (root mean square), and 0.18 eV too high on average. Seven more, on oxygen-covered 3C-SiC, were 0.71 eV too low. Over all 15, the difference between two contacts was 0.51 eV off, which is worse than the 0.41 eV of predicting none, and had the right sign in only 12 of 23 pairs that differ by 0.2 eV or more. Most compounds, and interface energies, are unchecked. The calculated gaps are 0.11 to 0.14 eV under the measured ones in Hara's thesis (Kyoto University). So these values are this method's, and aren't known to be a real contact's.", "properties": {}}, "notes": ["on this polar face the barrier is rough, as the potential's slope in the semiconductor's middle is followed in a straight line to the face", "every interface is clean and at 0 K; the search lets the outer 3 to 4 Å of each crystal mix, which for a reactive metal can take up most or all of the contact, as that may be only 11 Å thick", "the search is short and can miss the lowest arrangement, and the barriers have no image lowering or band bending", "the k-mesh is shifted to leave out the zone's centre, so states at a band's very edge aren't sampled; a negative barrier means that the Fermi level lies in the band, and its size is rough", "VASP supplied the band edges' small steps from the k-mesh to the true extrema, and the spin–orbit shift", "the search could add or remove outer atoms, so the element that meets the contact needn't be the one that usually ends this face"], "electron_barrier_eV": 2.53, "hole_barrier_eV": 0.61, "hse06_band_gap_eV": 3.14, "interface_energy_J_per_m2": 1.39, "interface_energy_with_no_reservoir_J_per_m2": 1.67, "values_are": "means over the cells", "cells_without_a_result": 0, "barrier_standard_error_eV": 0.19, "barrier_standard_error_is": "from the 0.27 eV by which such a contact's cells usually scatter", "chemical_potentials_against_the_elements_eV": {"Si": -0.36, "C": -0.36, "La": -0.3, "Cu": -0.15}, "cells": [{"contact_face": "(11-20)", "contact_strains_percent": [5.3, -5.4], "area_angstrom2": 57.4, "formula": "C63Cu28La14Si66", "electron_barrier_eV": 2.51, "hole_barrier_eV": 0.63, "interface_energy_J_per_m2": 1.39, "rough_electron_barrier_at_the_opposite_face_eV": 1.25, "k_mesh": [4, 4, 1], "largest_force_eV_per_angstrom": 0.108, "relaxation_settled": true, "thickest_mixed_layer_angstrom": 0.8, "contact_atoms": 42, "contact_atoms_over_3.6_angstrom_from_the_semiconductors": 25, "structure_from_the_learned_potential": {"lattice_angstrom": [[6.152, 5.327, 0.0], [-7.689, 2.664, 0.0], [-3.229, -2.175, 38.453]], "species": ["La", "La", "Cu", "Cu", "Cu", "Cu", "La", "Si", "La", "Si", "Cu", "Cu", "Cu", "Cu", "Si", "Si", "Si", "Si", "Si", "Si", "Si", "C", "C", "C", "C", "C", "C", "C", "Si", "Si", "Si", "Si", "Si", "Si", "Si", "C", "C", "C", "C", "C", "C", "C", "Si", "Si", "Si", "Si", "Si", "Si", "Si", "C", "C", "C", "C", "C", "C", "C", "Si", "Si", "Si", "Si", "Si", "Si", "Si", "C", "C", "C", "C", "C", "C", "C", "Si", "Si", "Si", "Si", "Si", "Si", "Si", "C", "C", "C", "C", "C", "C", "C", "Si", "Si", "Si", "Si", "Si", "Si", "Si", "C", "C", "C", "C", "C", "C", "C", "Si", "Si", "Si", "Si", "Si", "Si", "Si", "C", "C", "C", "C", "C", "C", "C", "Si", "Si", "Si", "Si", "Si", "Si", "Si", "C", "C", "C", "C", "C", "C", "C", "Si", "Si", "Si", "Si", "Si", "Si", "Si", "C", "C", "C", "C", "C", "C", "C", "Si", "Cu", "Cu", "Cu", "Cu", "La", "La", "Cu", "Cu", "La", "Cu", "Cu", "La", "Cu", "Cu", "Cu", "Cu", "La", "La", "Cu", "Cu", "Cu", "Cu", "La", "La", "Cu", "Cu", "Cu", "Cu", "La", "La"], "cartesian_positions_angstrom": [[-1.323, 6.035, -15.201], [-4.472, 3.421, -15.154], [3.293, 3.864, -15.058], [0.149, 1.147, -15.054], [-1.433, 3.007, -15.085], [1.699, 5.726, -15.017], [-2.111, 0.802, -13.04], [-3.567, 5.648, -12.975], [0.799, 3.606, -12.959], [-6.901, 2.99, -12.913], [0.971, 6.728, -12.679], [-2.219, 3.761, -12.684], [-4.878, 3.91, -12.303], [-1.412, 6.147, -12.144], [-1.55, 2.744, -10.522], [0.021, 0.042, -10.432], [0.027, 5.374, -10.392], [-3.112, 5.329, -10.405], [2.982, 5.278, -10.376], [-4.602, 2.634, -10.359], [1.629, 2.589, -10.34], [-1.571, 0.913, -9.917], [0.037, 3.553, -9.862], [-1.553, 6.238, -9.787], [-3.068, 3.564, -9.757], [-6.148, 3.508, -9.7], [1.527, 6.223, -9.69], [3.089, 3.546, -9.695], [-1.55, 0.898, -7.934], [0.012, 3.556, -7.915], [-3.073, 3.558, -7.869], [-1.54, 6.227, -7.875], [-6.152, 3.538, -7.833], [3.082, 3.548, -7.832], [1.532, 6.218, -7.824], [-0.015, 1.783, -7.287], [-1.528, 4.446, -7.278], [4.619, 4.461, -7.266], [-3.068, 1.779, -7.262], [1.534, 4.434, -7.247], [-4.611, 4.434, -7.234], [-0.009, 7.096, -7.226], [-0.007, 1.78, -5.366], [1.534, 4.436, -5.348], [-4.61, 4.438, -5.343], [4.618, 4.45, -5.357], [-3.069, 1.776, -5.355], [-1.533, 4.442, -5.363], [-0.004, 7.102, -5.338], [-6.156, 3.556, -4.726], [3.079, 3.555, -4.727], [-3.07, 3.551, -4.727], [-1.542, 6.214, -4.724], [-1.536, 0.891, -4.725], [-0.003, 3.551, -4.727], [1.54, 6.216, -4.725], [-6.152, 3.552, -2.832], [3.076, 3.552, -2.832], [-3.076, 3.552, -2.832], [-1.538, 6.215, -2.832], [-1.538, 0.888, -2.832], [0.0, 3.552, -2.832], [1.538, 6.215, -2.832], [-4.614, 2.664, -2.209], [-3.076, 5.327, -2.209], [-1.538, 2.664, -2.209], [0.0, 5.327, -2.209], [0.0, 0.0, -2.209], [1.538, 2.664, -2.209], [3.076, 5.327, -2.209], [-4.614, 2.664, -0.315], [-3.076, 5.327, -0.315], [-1.538, 2.664, -0.315], [0.0, 5.327, -0.315], [0.0, 0.0, -0.315], [1.538, 2.664, -0.315], [3.076, 5.327, -0.315], [-6.152, 3.552, 0.315], [3.076, 3.552, 0.315], [-3.076, 3.552, 0.315], [-1.538, 6.215, 0.315], [-1.538, 0.888, 0.315], [0.0, 3.552, 0.315], [1.538, 6.215, 0.315], [-6.152, 3.552, 2.203], [3.076, 3.552, 2.203], [-3.076, 3.552, 2.203], [-1.538, 6.215, 2.203], [-1.538, 0.888, 2.203], [0.0, 3.552, 2.203], [1.538, 6.215, 2.203], [0.0, 1.776, 2.826], [1.538, 4.44, 2.826], [-4.614, 4.44, 2.826], [4.614, 4.44, 2.826], [-3.076, 1.776, 2.826], [-1.538, 4.44, 2.826], [0.0, 7.103, 2.826], [0.002, 1.773, 4.732], [1.538, 4.442, 4.73], [-4.613, 4.44, 4.726], [4.614, 4.439, 4.727], [-3.076, 1.777, 4.727], [-1.539, 4.435, 4.73], [-0.001, 7.102, 4.729], [-6.144, 3.548, 5.354], [3.075, 3.551, 5.351], [-3.082, 3.551, 5.356], [-1.541, 6.21, 5.351], [-1.541, 0.886, 5.351], [0.003, 3.549, 5.353], [1.539, 6.221, 5.356], [3.075, 3.544, 7.25], [-1.543, 6.211, 7.249], [1.539, 6.227, 7.259], [-6.135, 3.542, 7.258], [0.004, 3.547, 7.256], [-3.089, 3.547, 7.261], [-1.545, 0.886, 7.254], [-7.682, 2.665, 7.826], [-1.548, 2.668, 7.836], [0.008, 5.332, 7.842], [1.548, 2.653, 7.865], [3.059, 5.315, 7.865], [-3.085, 5.32, 7.872], [-4.609, 2.659, 7.927], [-0.007, 0.037, 9.722], [0.023, 5.322, 9.737], [-1.527, 2.674, 9.746], [3.068, 5.301, 9.78], [1.546, 2.636, 9.786], [-3.11, 5.296, 9.793], [-4.611, 2.662, 9.905], [-1.543, 6.226, 10.26], [-1.539, 0.888, 10.263], [-0.003, 3.552, 10.293], [-6.18, 3.548, 10.441], [3.062, 3.546, 10.463], [-3.039, 3.529, 10.473], [1.544, 6.185, 10.493], [-1.528, 6.398, 12.098], [-2.453, 4.156, 12.318], [-6.788, 3.377, 12.358], [0.838, 6.749, 12.359], [3.792, 3.521, 12.377], [0.854, 3.896, 12.539], [-2.276, 1.202, 12.531], [0.084, 1.625, 14.563], [-1.553, 3.477, 14.583], [-4.608, 3.864, 14.583], [3.136, 4.278, 14.648], [1.544, 6.153, 14.649], [-1.525, 6.546, 14.877], [0.808, 0.863, 16.814], [3.786, 3.417, 16.844], [0.855, 7.022, 16.84], [-2.315, 4.256, 16.811], [0.778, 3.89, 16.812], [-2.282, 1.225, 16.799], [-1.542, 3.461, 18.995], [1.55, 6.129, 18.999], [0.032, 1.647, 19.003], [3.114, 4.317, 19.013], [-1.53, 6.553, 19.008], [-4.6, 3.887, 19.004], [3.831, 3.493, 21.204], [0.748, 0.819, 21.196], [-2.251, 4.323, 21.175], [0.785, 6.968, 21.155], [-2.29, 1.226, 21.224], [0.784, 3.878, 21.196]]}, "structure_relaxed_in_r2scan": {"lattice_angstrom": [[6.152, 5.327, 0.0], [-7.689, 2.664, 0.0], [-3.207, -2.18, 38.539]], "species": ["La", "La", "Cu", "Cu", "Cu", "Cu", "La", "Si", "La", "Si", "Cu", "Cu", "Cu", "Cu", "Si", "Si", "Si", "Si", "Si", "Si", "Si", "C", "C", "C", "C", "C", "C", "C", "Si", "Si", "Si", "Si", "Si", "Si", "Si", "C", "C", "C", "C", "C", "C", "C", "Si", "Si", "Si", "Si", "Si", "Si", "Si", "C", "C", "C", "C", "C", "C", "C", "Si", "Si", "Si", "Si", "Si", "Si", "Si", "C", "C", "C", "C", "C", "C", "C", "Si", "Si", "Si", "Si", "Si", "Si", "Si", "C", "C", "C", "C", "C", "C", "C", "Si", "Si", "Si", "Si", "Si", "Si", "Si", "C", "C", "C", "C", "C", "C", "C", "Si", "Si", "Si", "Si", "Si", "Si", "Si", "C", "C", "C", "C", "C", "C", "C", "Si", "Si", "Si", "Si", "Si", "Si", "Si", "C", "C", "C", "C", "C", "C", "C", "Si", "Si", "Si", "Si", "Si", "Si", "Si", "C", "C", "C", "C", "C", "C", "C", "Si", "Cu", "Cu", "Cu", "Cu", "La", "La", "Cu", "Cu", "La", "Cu", "Cu", "La", "Cu", "Cu", "Cu", "Cu", "La", "La", "Cu", "Cu", "Cu", "Cu", "La", "La", "Cu", "Cu", "Cu", "Cu", "La", "La"], "cartesian_positions_angstrom": [[-1.276, 6.066, -15.182], [-4.431, 3.431, -15.182], [3.3, 3.847, -15.082], [0.148, 1.158, -15.086], [-1.408, 3.012, -15.139], [1.717, 5.728, -15.065], [-2.131, 0.8, -13.031], [-3.562, 5.673, -12.94], [0.794, 3.67, -12.935], [-6.93, 3.04, -12.939], [0.994, 6.793, -12.751], [-2.211, 3.771, -12.687], [-4.905, 3.937, -12.322], [-1.38, 6.174, -12.157], [-1.561, 2.736, -10.519], [0.02, 0.037, -10.423], [0.012, 5.375, -10.385], [-3.114, 5.326, -10.4], [2.966, 5.236, -10.427], [-4.594, 2.633, -10.392], [1.627, 2.566, -10.35], [-1.577, 0.898, -9.914], [0.036, 3.544, -9.865], [-1.563, 6.234, -9.772], [-3.073, 3.562, -9.742], [-6.148, 3.495, -9.691], [1.528, 6.213, -9.703], [3.085, 3.523, -9.684], [-1.553, 0.892, -7.938], [0.012, 3.553, -7.913], [-3.074, 3.555, -7.864], [-1.542, 6.225, -7.865], [-6.151, 3.534, -7.831], [3.081, 3.542, -7.83], [1.532, 6.216, -7.837], [-0.015, 1.778, -7.284], [-1.527, 4.442, -7.27], [4.616, 4.456, -7.257], [-3.069, 1.775, -7.26], [1.535, 4.434, -7.245], [-4.612, 4.43, -7.222], [-0.008, 7.093, -7.22], [-0.009, 1.778, -5.364], [1.533, 4.435, -5.349], [-4.612, 4.436, -5.34], [4.616, 4.449, -5.353], [-3.07, 1.774, -5.356], [-1.533, 4.439, -5.359], [-0.004, 7.099, -5.337], [-6.158, 3.553, -4.726], [3.078, 3.554, -4.726], [-3.071, 3.549, -4.727], [-1.543, 6.213, -4.724], [-1.537, 0.89, -4.725], [-0.002, 3.549, -4.727], [1.54, 6.214, -4.726], [-6.152, 3.552, -2.832], [3.076, 3.552, -2.832], [-3.076, 3.552, -2.832], [-1.538, 6.215, -2.832], [-1.538, 0.888, -2.832], [0.0, 3.552, -2.832], [1.538, 6.215, -2.832], [-4.614, 2.664, -2.209], [-3.076, 5.327, -2.209], [-1.538, 2.664, -2.209], [0.0, 5.327, -2.209], [0.0, 0.0, -2.209], [1.538, 2.664, -2.209], [3.076, 5.327, -2.209], [-4.614, 2.664, -0.315], [-3.076, 5.327, -0.315], [-1.538, 2.664, -0.315], [0.0, 5.327, -0.315], [0.0, 0.0, -0.315], [1.538, 2.664, -0.315], [3.076, 5.327, -0.315], [-6.152, 3.552, 0.315], [3.076, 3.552, 0.315], [-3.076, 3.552, 0.315], [-1.538, 6.215, 0.315], [-1.538, 0.888, 0.315], [0.0, 3.552, 0.315], [1.538, 6.215, 0.315], [-6.152, 3.552, 2.203], [3.076, 3.552, 2.203], [-3.076, 3.552, 2.203], [-1.538, 6.215, 2.203], [-1.538, 0.888, 2.203], [0.0, 3.552, 2.203], [1.538, 6.215, 2.203], [0.0, 1.776, 2.826], [1.538, 4.44, 2.826], [-4.614, 4.44, 2.826], [4.614, 4.44, 2.826], [-3.076, 1.776, 2.826], [-1.538, 4.44, 2.826], [0.0, 7.103, 2.826], [0.001, 1.774, 4.728], [1.537, 4.442, 4.727], [-4.614, 4.439, 4.723], [4.612, 4.439, 4.724], [-3.078, 1.777, 4.724], [-1.541, 4.437, 4.727], [-0.001, 7.104, 4.726], [-6.147, 3.551, 5.352], [3.074, 3.551, 5.348], [-3.083, 3.55, 5.352], [-1.542, 6.212, 5.347], [-1.542, 0.886, 5.346], [0.001, 3.55, 5.35], [1.537, 6.221, 5.351], [3.07, 3.547, 7.242], [-1.544, 6.214, 7.241], [1.538, 6.227, 7.248], [-6.14, 3.545, 7.25], [0.001, 3.55, 7.245], [-3.091, 3.548, 7.251], [-1.546, 0.889, 7.242], [-7.686, 2.667, 7.826], [-1.549, 2.67, 7.836], [0.006, 5.333, 7.84], [1.542, 2.658, 7.865], [3.06, 5.322, 7.855], [-3.089, 5.322, 7.866], [-4.613, 2.662, 7.916], [-0.005, 0.033, 9.716], [0.019, 5.322, 9.729], [-1.534, 2.671, 9.737], [3.059, 5.303, 9.76], [1.543, 2.635, 9.778], [-3.115, 5.3, 9.78], [-4.616, 2.663, 9.88], [-1.546, 6.222, 10.254], [-1.539, 0.88, 10.27], [-0.015, 3.551, 10.306], [-6.182, 3.549, 10.423], [3.061, 3.551, 10.441], [-3.048, 3.536, 10.448], [1.538, 6.192, 10.469], [-1.508, 6.398, 12.076], [-2.428, 4.156, 12.308], [-6.769, 3.37, 12.373], [0.859, 6.715, 12.37], [3.811, 3.543, 12.36], [0.864, 3.876, 12.515], [-2.26, 1.204, 12.507], [0.113, 1.644, 14.592], [-1.549, 3.458, 14.618], [-4.587, 3.857, 14.52], [3.102, 4.256, 14.661], [1.586, 6.166, 14.668], [-1.515, 6.558, 14.829], [0.841, 0.881, 16.823], [3.766, 3.399, 16.857], [0.882, 7.042, 16.845], [-2.361, 4.235, 16.815], [0.761, 3.901, 16.876], [-2.262, 1.212, 16.814], [-1.552, 3.468, 19.012], [1.551, 6.142, 19.014], [0.022, 1.629, 19.031], [3.121, 4.319, 19.036], [-1.533, 6.569, 19.011], [-4.611, 3.903, 19.019], [3.835, 3.507, 21.249], [0.768, 0.819, 21.244], [-2.246, 4.343, 21.206], [0.789, 6.96, 21.188], [-2.278, 1.234, 21.215], [0.775, 3.861, 21.212]]}}, {"contact_face": "(10-11)", "contact_strains_percent": [-0.7, -4.6], "area_angstrom2": 65.5, "formula": "C64Cu24La15Si71", "electron_barrier_eV": 2.55, "hole_barrier_eV": 0.58, "interface_energy_J_per_m2": 1.38, "rough_electron_barrier_at_the_opposite_face_eV": 1.28, "k_mesh": [4, 4, 1], "largest_force_eV_per_angstrom": 0.093, "relaxation_settled": true, "thickest_mixed_layer_angstrom": 0.0, "contact_atoms": 39, "contact_atoms_over_3.6_angstrom_from_the_semiconductors": 24, "structure_from_the_learned_potential": {"lattice_angstrom": [[6.152, 5.327, 0.0], [-6.152, 5.327, 0.0], [-0.409, 1.23, 34.515]], "species": ["Cu", "Cu", "Cu", "La", "La", "La", "Cu", "Cu", "Cu", "Cu", "La", "La", "La", "Cu", "Cu", "Si", "Si", "Si", "Si", "Si", "Si", "Si", "Si", "Si", "Si", "C", "C", "C", "C", "C", "C", "C", "C", "Si", "Si", "Si", "Si", "Si", "Si", "Si", "Si", "C", "C", "C", "C", "C", "C", "C", "C", "Si", "Si", "Si", "Si", "Si", "Si", "Si", "Si", "C", "C", "C", "C", "C", "C", "C", "C", "Si", "Si", "Si", "Si", "Si", "Si", "Si", "Si", "C", "C", "C", "C", "C", "C", "C", "C", "Si", "Si", "Si", "Si", "Si", "Si", "Si", "Si", "C", "C", "C", "C", "C", "C", "C", "C", "Si", "Si", "Si", "Si", "Si", "Si", "Si", "Si", "C", "C", "C", "C", "C", "C", "C", "C", "Si", "Si", "Si", "Si", "Si", "Si", "Si", "Si", "C", "C", "C", "C", "C", "C", "C", "C", "Si", "Si", "Si", "Si", "Si", "Si", "Si", "Si", "C", "C", "C", "C", "C", "C", "C", "C", "Si", "Si", "Si", "Si", "Si", "La", "La", "La", "Cu", "Cu", "Cu", "Cu", "Cu", "Cu", "La", "La", "La", "Cu", "Cu", "Cu", "Cu", "Cu", "Cu", "La", "La", "La", "Cu", "Cu", "Cu"], "cartesian_positions_angstrom": [[-1.119, 6.249, -16.287], [0.903, 0.83, -16.146], [2.994, 6.124, -16.109], [-3.123, 3.952, -15.784], [0.812, 3.984, -15.655], [-1.059, 9.306, -15.614], [-3.177, 7.066, -15.213], [0.906, 7.14, -15.142], [-1.106, 1.795, -15.11], [2.971, 3.509, -13.554], [2.943, 6.514, -13.093], [-1.18, 6.347, -12.983], [1.009, 1.013, -12.964], [-1.112, 3.144, -12.923], [0.92, 8.514, -12.906], [0.985, 4.104, -12.448], [-1.215, 9.465, -12.398], [-3.08, 5.304, -10.545], [-1.515, 2.665, -10.473], [1.508, 8.012, -10.465], [0.092, 5.256, -10.354], [1.514, 2.761, -10.367], [-1.518, 8.084, -10.357], [3.111, 5.279, -10.35], [-0.084, 10.581, -10.32], [-1.507, 6.222, -9.929], [-4.64, 6.226, -9.919], [-3.077, 3.554, -9.83], [1.572, 6.227, -9.773], [4.606, 6.23, -9.723], [3.073, 3.537, -9.699], [-0.03, 3.538, -9.667], [0.024, 8.86, -9.655], [-3.076, 3.556, -7.923], [-1.53, 6.214, -7.932], [-4.622, 6.216, -7.927], [1.551, 6.224, -7.873], [4.609, 6.227, -7.849], [3.074, 3.555, -7.834], [-0.01, 3.55, -7.823], [0.007, 8.875, -7.814], [-3.075, 7.086, -7.293], [-4.6, 4.453, -7.271], [-1.553, 4.454, -7.272], [-0.004, 7.088, -7.256], [3.074, 7.123, -7.249], [0.011, 1.768, -7.245], [1.536, 4.449, -7.238], [4.612, 4.446, -7.231], [0.006, 1.772, -5.348], [1.538, 4.444, -5.346], [-4.606, 4.446, -5.362], [-3.075, 7.094, -5.367], [4.613, 4.444, -5.342], [3.074, 7.114, -5.353], [-1.546, 4.448, -5.363], [-0.003, 7.096, -5.354], [-4.61, 6.215, -4.724], [3.075, 3.545, -4.728], [-3.076, 3.558, -4.724], [-1.54, 6.216, -4.725], [0.004, 8.879, -4.73], [4.612, 6.221, -4.72], [-0.005, 3.554, -4.729], [1.539, 6.218, -4.721], [-4.614, 6.215, -2.832], [3.076, 3.552, -2.832], [-3.076, 3.552, -2.832], [-1.538, 6.215, -2.832], [0.0, 8.879, -2.832], [4.614, 6.215, -2.832], [0.0, 3.552, -2.832], [1.538, 6.215, -2.832], [-3.076, 5.327, -2.209], [-1.538, 7.991, -2.209], [-1.538, 2.664, -2.209], [0.0, 5.327, -2.209], [1.538, 7.991, -2.209], [0.0, 0.0, -2.209], [1.538, 2.664, -2.209], [3.076, 5.327, -2.209], [-3.076, 5.327, -0.315], [-1.538, 7.991, -0.315], [-1.538, 2.664, -0.315], [0.0, 5.327, -0.315], [1.538, 7.991, -0.315], [0.0, 0.0, -0.315], [1.538, 2.664, -0.315], [3.076, 5.327, -0.315], [-4.614, 6.215, 0.315], [3.076, 3.552, 0.315], [-3.076, 3.552, 0.315], [-1.538, 6.215, 0.315], [0.0, 8.879, 0.315], [4.614, 6.215, 0.315], [0.0, 3.552, 0.315], [1.538, 6.215, 0.315], [-4.614, 6.215, 2.203], [3.076, 3.552, 2.203], [-3.076, 3.552, 2.203], [-1.538, 6.215, 2.203], [0.0, 8.879, 2.203], [4.614, 6.215, 2.203], [0.0, 3.552, 2.203], [1.538, 6.215, 2.203], [0.0, 1.776, 2.826], [1.538, 4.44, 2.826], [-4.614, 4.44, 2.826], [-3.076, 7.103, 2.826], [4.614, 4.44, 2.826], [3.076, 7.103, 2.826], [-1.538, 4.44, 2.826], [0.0, 7.103, 2.826], [-0.003, 1.768, 4.726], [1.55, 4.437, 4.728], [-4.626, 4.438, 4.729], [-3.084, 7.113, 4.733], [4.613, 4.429, 4.749], [3.077, 7.096, 4.726], [-1.539, 4.446, 4.71], [0.009, 7.114, 4.734], [-4.626, 6.209, 5.365], [3.075, 3.555, 5.382], [-3.077, 3.55, 5.313], [-1.538, 6.222, 5.318], [-0.0, 8.884, 5.382], [4.612, 6.208, 5.386], [-0.001, 3.55, 5.311], [1.549, 6.208, 5.366], [0.036, 3.535, 7.187], [-3.114, 3.536, 7.19], [-1.539, 6.274, 7.202], [-4.63, 6.244, 7.279], [4.613, 6.208, 7.297], [1.552, 6.245, 7.28], [3.084, 3.51, 7.334], [-0.01, 8.837, 7.335], [-3.067, 5.323, 7.76], [-0.011, 5.322, 7.759], [-1.538, 2.695, 7.783], [1.518, 2.667, 7.856], [1.555, 7.994, 7.858], [-1.539, 7.97, 7.913], [3.073, 5.324, 7.95], [0.001, -0.003, 7.951], [-2.733, 5.209, 9.583], [-0.335, 5.206, 9.582], [-1.533, 3.074, 9.612], [3.234, 5.114, 9.867], [-0.149, 10.442, 9.87], [1.256, 2.594, 10.41], [1.83, 7.923, 10.416], [-1.534, 7.855, 10.708], [4.614, 6.603, 10.994], [-4.167, 5.392, 11.286], [1.099, 5.394, 11.283], [-1.54, 2.04, 13.189], [-3.59, 6.942, 13.159], [0.524, 6.936, 13.16], [-1.535, 4.82, 12.677], [2.855, 5.023, 13.403], [-5.933, 5.026, 13.403], [0.595, 2.95, 13.775], [2.476, 8.29, 13.763], [-1.531, 7.801, 14.144], [4.617, 4.573, 15.796], [-3.56, 4.999, 15.234], [0.496, 4.998, 15.237], [0.689, 7.924, 16.169], [-1.548, 2.699, 16.131], [2.401, 2.612, 16.16], [-5.627, 5.671, 16.531], [-1.532, 5.89, 16.236], [2.55, 5.64, 16.581]]}, "structure_relaxed_in_r2scan": {"lattice_angstrom": [[6.152, 5.327, 0.0], [-6.152, 5.327, 0.0], [-0.445, 1.254, 34.593]], "species": ["Cu", "Cu", "Cu", "La", "La", "La", "Cu", "Cu", "Cu", "Cu", "La", "La", "La", "Cu", "Cu", "Si", "Si", "Si", "Si", "Si", "Si", "Si", "Si", "Si", "Si", "C", "C", "C", "C", "C", "C", "C", "C", "Si", "Si", "Si", "Si", "Si", "Si", "Si", "Si", "C", "C", "C", "C", "C", "C", "C", "C", "Si", "Si", "Si", "Si", "Si", "Si", "Si", "Si", "C", "C", "C", "C", "C", "C", "C", "C", "Si", "Si", "Si", "Si", "Si", "Si", "Si", "Si", "C", "C", "C", "C", "C", "C", "C", "C", "Si", "Si", "Si", "Si", "Si", "Si", "Si", "Si", "C", "C", "C", "C", "C", "C", "C", "C", "Si", "Si", "Si", "Si", "Si", "Si", "Si", "Si", "C", "C", "C", "C", "C", "C", "C", "C", "Si", "Si", "Si", "Si", "Si", "Si", "Si", "Si", "C", "C", "C", "C", "C", "C", "C", "C", "Si", "Si", "Si", "Si", "Si", "Si", "Si", "Si", "C", "C", "C", "C", "C", "C", "C", "C", "Si", "Si", "Si", "Si", "Si", "La", "La", "La", "Cu", "Cu", "Cu", "Cu", "Cu", "Cu", "La", "La", "La", "Cu", "Cu", "Cu", "Cu", "Cu", "Cu", "La", "La", "La", "Cu", "Cu", "Cu"], "cartesian_positions_angstrom": [[-1.095, 6.23, -16.314], [0.924, 0.841, -16.161], [3.027, 6.15, -16.156], [-3.091, 3.931, -15.761], [0.81, 3.964, -15.68], [-1.031, 9.262, -15.642], [-3.148, 7.03, -15.234], [0.928, 7.093, -15.134], [-1.076, 1.768, -15.084], [2.991, 3.442, -13.506], [2.99, 6.483, -13.086], [-1.213, 6.294, -12.945], [1.084, 0.961, -12.932], [-1.086, 3.122, -12.898], [0.957, 8.474, -12.906], [1.014, 4.11, -12.433], [-1.171, 9.445, -12.415], [-3.09, 5.307, -10.562], [-1.53, 2.685, -10.487], [1.504, 8.02, -10.489], [0.098, 5.261, -10.355], [1.504, 2.764, -10.366], [-1.528, 8.093, -10.366], [3.086, 5.286, -10.332], [-0.117, 10.592, -10.339], [-1.51, 6.229, -9.941], [-4.659, 6.23, -9.929], [-3.088, 3.564, -9.823], [1.557, 6.238, -9.753], [4.586, 6.242, -9.727], [3.063, 3.536, -9.695], [-0.035, 3.542, -9.666], [0.013, 8.868, -9.665], [-3.083, 3.563, -7.918], [-1.53, 6.217, -7.931], [-4.633, 6.22, -7.928], [1.547, 6.232, -7.858], [4.599, 6.233, -7.846], [3.068, 3.555, -7.831], [-0.015, 3.552, -7.822], [0.003, 8.878, -7.822], [-3.079, 7.087, -7.296], [-4.609, 4.458, -7.269], [-1.555, 4.457, -7.269], [-0.009, 7.096, -7.25], [3.07, 7.128, -7.241], [0.002, 1.772, -7.243], [1.532, 4.451, -7.232], [4.608, 4.448, -7.231], [0.003, 1.773, -5.346], [1.536, 4.446, -5.342], [-4.61, 4.45, -5.36], [-3.078, 7.094, -5.366], [4.61, 4.445, -5.342], [3.072, 7.116, -5.347], [-1.548, 4.451, -5.36], [-0.006, 7.099, -5.348], [-4.612, 6.218, -4.727], [3.073, 3.546, -4.731], [-3.078, 3.561, -4.728], [-1.542, 6.218, -4.728], [0.002, 8.882, -4.733], [4.61, 6.221, -4.723], [-0.007, 3.556, -4.732], [1.536, 6.22, -4.722], [-4.614, 6.215, -2.832], [3.076, 3.552, -2.832], [-3.076, 3.552, -2.832], [-1.538, 6.215, -2.832], [0.0, 8.879, -2.832], [4.614, 6.215, -2.832], [0.0, 3.552, -2.832], [1.538, 6.215, -2.832], [-3.076, 5.327, -2.209], [-1.538, 7.991, -2.209], [-1.538, 2.664, -2.209], [0.0, 5.327, -2.209], [1.538, 7.991, -2.209], [0.0, 0.0, -2.209], [1.538, 2.664, -2.209], [3.076, 5.327, -2.209], [-3.076, 5.327, -0.315], [-1.538, 7.991, -0.315], [-1.538, 2.664, -0.315], [0.0, 5.327, -0.315], [1.538, 7.991, -0.315], [0.0, 0.0, -0.315], [1.538, 2.664, -0.315], [3.076, 5.327, -0.315], [-4.614, 6.215, 0.315], [3.076, 3.552, 0.315], [-3.076, 3.552, 0.315], [-1.538, 6.215, 0.315], [0.0, 8.879, 0.315], [4.614, 6.215, 0.315], [0.0, 3.552, 0.315], [1.538, 6.215, 0.315], [-4.614, 6.215, 2.203], [3.076, 3.552, 2.203], [-3.076, 3.552, 2.203], [-1.538, 6.215, 2.203], [0.0, 8.879, 2.203], [4.614, 6.215, 2.203], [0.0, 3.552, 2.203], [1.538, 6.215, 2.203], [0.0, 1.776, 2.826], [1.538, 4.44, 2.826], [-4.614, 4.44, 2.826], [-3.076, 7.103, 2.826], [4.614, 4.44, 2.826], [3.076, 7.103, 2.826], [-1.538, 4.44, 2.826], [0.0, 7.103, 2.826], [-0.001, 1.768, 4.724], [1.551, 4.438, 4.723], [-4.627, 4.438, 4.723], [-3.082, 7.112, 4.73], [4.614, 4.433, 4.739], [3.077, 7.096, 4.724], [-1.538, 4.445, 4.708], [0.008, 7.111, 4.73], [-4.623, 6.207, 5.361], [3.08, 3.559, 5.374], [-3.077, 3.552, 5.309], [-1.538, 6.222, 5.32], [-0.004, 8.885, 5.375], [4.614, 6.211, 5.382], [0.001, 3.552, 5.308], [1.548, 6.206, 5.362], [0.037, 3.54, 7.174], [-3.113, 3.539, 7.176], [-1.538, 6.271, 7.196], [-4.63, 6.238, 7.269], [4.615, 6.215, 7.292], [1.555, 6.239, 7.27], [3.093, 3.516, 7.312], [-0.016, 8.843, 7.314], [-3.065, 5.324, 7.769], [-0.009, 5.323, 7.768], [-1.538, 2.7, 7.788], [1.527, 2.669, 7.834], [1.549, 7.996, 7.838], [-1.538, 7.966, 7.926], [3.08, 5.33, 7.95], [-0.001, 0.003, 7.952], [-2.741, 5.191, 9.589], [-0.332, 5.19, 9.589], [-1.537, 3.072, 9.626], [3.272, 5.069, 9.867], [-0.191, 10.392, 9.867], [1.3, 2.582, 10.316], [1.781, 7.913, 10.325], [-1.532, 7.839, 10.766], [4.62, 6.605, 11.03], [-4.23, 5.373, 11.276], [1.168, 5.37, 11.266], [-1.547, 2.081, 13.215], [-3.617, 6.958, 13.16], [0.548, 6.953, 13.166], [-1.531, 4.875, 12.678], [2.861, 5.033, 13.465], [-5.948, 5.046, 13.462], [0.598, 3.008, 13.734], [2.466, 8.353, 13.714], [-1.527, 7.775, 14.187], [4.613, 4.596, 15.848], [-3.542, 5.003, 15.245], [0.477, 5.005, 15.27], [0.694, 7.928, 16.178], [-1.54, 2.668, 16.171], [2.402, 2.593, 16.145], [-5.602, 5.676, 16.609], [-1.534, 5.908, 16.282], [2.529, 5.647, 16.671]]}}], "notes_on_the_results": {"notes": ["the search could add or remove atoms at the chemical potentials given, as if from a reservoir, and the interface energy includes what that gained; had the two crystals been their only source, with pure elements left over, the same cells would give 1.67 J/m², or less if those elements reacted in turn"]}, "run_times": ["structure search with the learned potential PET-MAD, 3 runs (155 to 174 atoms): 711 to 801 s each on 16 vCPUs (AMD EPYC).", "r²SCAN relaxation in our DFT code, 2 runs (171 to 174 atoms): 106 to 120 s each on 16 vCPUs (AMD EPYC).", "r²SCAN single point in our DFT code (171 atoms): 1,734 s on 16 vCPUs (Intel Xeon).", "r²SCAN single point in our DFT code (174 atoms): 182 s on 16 vCPUs (AMD EPYC)."]}